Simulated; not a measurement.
{"formula": "Ba3Ag2Ge4", "space_group": "C2/m", "property": "relaxed structure and formation energy", "method": {"name": "r²SCAN", "program": "dft", "known_error": "On alloys and other crystals with few anions or none in our tests, it missed measured formation enthalpies by 0.05 eV per atom and volumes by 1.5% on average. Its competing phases and elements may have used any of our builds. Put on one zero, their energies agreed within 0.13 meV per atom in nine of ten, but about one magnetic run in fifty ended in another state."}, "notes": ["A learned potential took the relaxation's first steps, and DFT finished it. No distortion of lower symmetry was looked for, except any that an order of spins or orbitals brings, so the crystal may be unstable against one.", "The hull is built from a list of measured and predicted phases of these elements, in the same method. Most of those were relaxed by a learned potential and then loosely by DFT, which in a few left the potential's cell as it was.", "In our tests the cohesive energies of 22 transition metals missed by 0.4 eV per atom on average, and a compound carries its elements' errors in proportion.", "The states at the Fermi level are averaged over about 0.1 eV.", "A label such as Ba1 counts that element's sites, in the structure's order.", "The formation energy is relative to bcc Ba, fcc Ag and diamond Ge.", "Our list of phases has no other structure of this formula, so none was compared."], "caution": "Some of these results are doubtful; see the notes after them.", "structure": {"cell": {"a": 12.589, "b": 4.453, "c": 9.232, "beta": 96.32}, "sites": [["Ba", "2a", 0, 0, 0], ["Ba", "4i", 0.3326, 0, 0.3317], ["Ag", "4i", 0.3913, 0, 0.7196], ["Ge", "4i", 0.0517, 0, 0.3947], ["Ge", "4i", 0.2801, 0, 0.9433]], "relaxed_in": "r²SCAN", "before_relaxation": {"source": "a calculated one from the Alexandria database", "space_group": "C2/m", "cell": {"a": 12.663, "b": 4.513, "c": 9.281, "beta": 96.47}, "sites": [["Ba", "2a", 0, 0, 0], ["Ba", "4i", 0.3324, 0, 0.3315], ["Ag", "4i", 0.3915, 0, 0.72], ["Ge", "4i", 0.0506, 0, 0.3931], ["Ge", "4i", 0.278, 0, 0.9424]]}}, "values": {"formation_energy_eV_per_atom": -0.549, "energy_above_hull_meV_per_atom": 35, "cohesive_energy_eV_per_atom": 3.59, "band_gap_eV": 0.0, "states_at_fermi_level_per_eV_per_atom": 0.55, "unenhanced_sommerfeld_coefficient_mJ_per_K2_per_mol_of_atoms": 1.29, "density_g_per_cm3": 5.93, "volume_Å3_per_atom": 28.58, "magnetic_order": "ferromagnetic", "kind_of_order_is_decided_in_this_method": false, "net_moment_μB_per_formula_unit": 0.4, "dimensions_of_bonding": 3, "is_polar": false, "nearest_neighbours_Å": {"Ge–Ge": 2.46, "Ag–Ge": 2.6, "Ba–Ge": 3.54}, "neighbours": {"Ba1": "8 Ge (4 at 3.55, 2 at 3.62 and 2 at 3.63 Å) and 4 Ag at 3.57 Å", "Ba2": "8 Ge at 3.54 to 3.65 Å and 4 Ag (1 at 3.56 and 3 at 3.58 Å)", "Ag": "3 Ge (2 at 2.60 and 1 at 2.62 Å) and 6 Ba (1 at 3.56, 2 at 3.57 and 3 at 3.58 Å)", "Ge1": "1 Ge at 2.46 Å, 2 Ag at 2.60 Å and 6 Ba at 3.54 to 3.65 Å", "Ge2": "2 Ge at 2.61 Å, 1 Ag at 2.62 Å and 6 Ba (4 at 3.55, 1 at 3.57 and 1 at 3.62 Å)"}, "lowest_mixture_of_other_formulas": [{"formula": "Ba2AgGe3", "space_group": "Fddd", "share_of_atoms": 0.889, "formation_energy_eV_per_atom": -0.621, "structure_is_by_analogy": true}, {"formula": "BaAg2", "space_group": "P6/mmm", "share_of_atoms": 0.111, "formation_energy_eV_per_atom": -0.291, "structure_is_from": "the Materials Project"}], "energy_above_that_mixture_meV_per_atom": 35}, "notes_on_the_results": {"notes": ["The BaAg₂ in the mixture lies 7 meV per atom below a measured form, which is in space group Imma (COD 2009180).", "The magnetic order is undecided, since a rougher run with opposed spins, which are slight within the atomic spheres, ended near or below parallel spins and wasn't followed up. DFT often gives a metal weak moments that the real one lacks, so this one's may not be real."]}, "run_times": {"relaxation_and_ground_state": ["The learned potential PET-MAD, first guess at the structure, which DFT may not use (9 atoms): 17 s on 4 vCPUs (AMD EPYC).", "r²SCAN single point, 2 runs (9 atoms): 10 s (128 k-points, light settings) and 15 s (50 k-points, spin-polarised) on 4 vCPUs (AMD EPYC).", "r²SCAN single point, 8 runs (spin-polarised): from 7 s (9 atoms, 128 k-points, light settings) to 68 s (18 atoms, 64 k-points, light settings) on 16 vCPUs (AMD EPYC), summing to 3.1 min.", "r²SCAN relaxation (9 atoms, 162 k-points, spin-polarised, 6 steps): 26 s on 16 vCPUs (AMD EPYC).", "r²SCAN single point with band energies (9 atoms, 384 k-points, bands at 236 k-points, spin-polarised): 44 s on 16 vCPUs (AMD EPYC).", "Together these used 71 vCPU-minutes."]}}